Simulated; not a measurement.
{"formula": "PdCuGe", "space_group": "C2/m", "property": "orbital make-up of the electronic states", "method": {"name": "r²SCAN, with Löwdin's projections of the states", "program": "our DFT code", "known_error": "In our tests on 61 crystals, our DFT code and VASP agreed within 0.05 eV on a centre and 1 point on a share nine times in ten, but another choice of orbitals often changes a share by 10 to 60% of itself, and typically moves a centre by 0.1 eV, or by 0.3 for an early metal's d and 0.7 for a metal's p."}, "notes": ["Our DFT code projects the states on free atoms' orbitals, made orthogonal by Löwdin's method, and our own script averages over energy, so counts and shares are approximate.", "A shell's centre is the mean energy of the middle 80% of its filled states, over all its element's atoms, and its marks are the means around their 10% and 90% points. Its count includes its share of the bonds, so a formally empty shell has one too.", "Energies are from the Fermi level, and states are counted down to −12 eV, or −17 for Ge 4s and Ge 4p. A shell may have gaps between its marks, so its centre is a mean and needn't be a level. Weight in a distant band can pull a mark far out, and the centre too.", "Densities of states are of both spins, and are converged to about 5%, except beside narrow peaks and in dips. Those at the Fermi level are averaged over about 0.1 eV, so beside a steep edge they take in its tail.", "The rest of the states lies in shells that aren't named, such as most elements' outer s, or in no orbital, as between the atoms. Most metals' empty p shells aren't projected on, so their neighbours' counts and shares take in part of that weight."], "values": {"filled_shells": {"Pd 4d": {"electrons_per_atom": 9.3, "centre_eV": -3.39, "lower_mark_eV": -5.3, "upper_mark_eV": -1.6}, "Cu 3d": {"electrons_per_atom": 9.7, "centre_eV": -3.37, "lower_mark_eV": -4.8, "upper_mark_eV": -2.1}, "Ge 4s": {"electrons_per_atom": 1.5, "centre_eV": -8.84, "lower_mark_eV": -11.4, "upper_mark_eV": -1.7}, "Ge 4p": {"electrons_per_atom": 2.9, "centre_eV": -4.19, "lower_mark_eV": -7.3, "upper_mark_eV": -0.8}}, "states_at_the_fermi_level_per_eV_per_atom": 0.23, "mean_states_per_eV_per_atom_in_ranges_from_the_fermi_level": {"−1.5 to 0 eV": 0.44, "−0.3 to 0 eV": 0.27, "0 to 0.3 eV": 0.23, "0 to 1.5 eV": 0.27}, "shares_at_the_fermi_level_percent": {"Ge 4p": 38, "Pd 4d": 24, "Cu 3d": 10, "Ge 4s": 9, "the rest": 18}, "states_at_the_fermi_level_per_eV_per_atom_of_its_element": {"Pd 4d": 0.17, "Cu 3d": 0.071, "Ge 4s": 0.065, "Ge 4p": 0.27}}, "structure": {"cell": {"a": 8.718, "b": 3.107, "c": 6.574, "beta": 104.17}, "sites": [["Pd", "4i", 0.1691, 0, 0.1378], ["Cu", "4i", 0.3657, 0, 0.5409], ["Ge", "4i", 0.0893, 0, 0.7451]], "relaxed_in": "r²SCAN", "starting_structure": "a calculated one from the Alexandria database"}, "ground_state": {"method": "r²SCAN", "program": "our DFT code", "energy_above_hull_meV_per_atom": 76, "magnetic_order": "none"}, "notes_on_the_results": {"notes": ["Within 1.5 eV of the Fermi level the density of states, per eV and atom and averaged over about 0.1 eV, is highest (0.65) at −1.45 eV. Within 1.5 eV of the Fermi level it is lowest (0.23) at +0.10 eV."]}, "run_times": {"this_property": ["Our DFT code, r²SCAN single point with density of states (6 atoms, 864 k-points, 5,324-point k-mesh for the density of states): 34 s on 16 vCPUs (AMD EPYC)."]}}